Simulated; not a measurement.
{"formula": "Ti2Ni2AlBi", "space_group": "I-42d", "property": "point defect", "of": {"defect": "Al vacancy"}, "method": {"name": "HSE06 supercell at one k-point, with the atoms held where r²SCAN left them after a search in PBEsol, and corrected for its size", "program": "VASP 6.6.1, with our DFT code for the band gap and the permittivities, our DFT code for the step to the valence-band top, and pydefect 0.10.1 for the correction", "known_error": "This sort of defect wasn't checked systematically, but donors' levels deeper than 0.1 eV were 0.3 eV from measured ones on average, and anion vacancies' 0.5 eV. Any check of this hybrid's levels against measurement, here or in the notes, used r²SCAN's step from the supercell's highest filled level to the valence-band top. None was repeated with the hybrid's own step, which is used here. That step is calculated in our DFT code, and is taken to be the same in VASP."}, "notes": ["Each charge's spin was chosen at a k-point that splits degenerate levels, and in PBEsol unless another came close there, so a higher one may be the true one.", "The remaining notes are on the crystal's structure and ground state.", "Without spin–orbit coupling, the gap in r²SCAN of a compound of Pb, Bi or Po can be far wider than the real one, as it is in PbTe and Bi₂Te₃."], "caution": "Some of these results are doubtful; see the notes after them.", "structure": {"cell": {"a": 5.872, "c": 11.739}, "sites": [["Ti", "8c", 0, 0, 0.2409], ["Ni", "8d", 0.2318, 0.25, 0.125], ["Al", "4a", 0, 0, 0], ["Bi", "4b", 0, 0, 0.5]], "relaxed_in": "r²SCAN", "starting_structure": "a calculated one from the Open Quantum Materials Database"}, "values": {"host_band_gap_eV": 0.66, "stable_charges": [3, 2, 1, 0], "transition_levels": [{"charges": "+3/+2", "above_valence_band_eV": 0.17, "below_conduction_band_eV": 0.49}, {"charges": "+2/+1", "above_valence_band_eV": 0.25, "below_conduction_band_eV": 0.41}, {"charges": "+1/0", "above_valence_band_eV": 0.31, "below_conduction_band_eV": 0.35}]}, "ground_state": {"method": "r²SCAN", "program": "our DFT code", "energy_above_hull_meV_per_atom": 49, "magnetic_order": "none"}, "notes_on_the_results": {"notes": ["Charges from +3 to −3 were calculated, in a supercell of 60 atoms whose images lie 11.0 Å apart. There, at one mean-value k-point, away from Γ, VASP relaxed 19 defect structures with PBEsol, and then, with r²SCAN, the best at each charge that the defect held. A relaxation stops, often at its first step in the second functional, once it is predicted to gain under 4 meV more in the first or 8 meV in the second, and that gain is counted. One that runs out of steps may have up to 50 meV left. The size correction (after Kumagai and Oba) uses a static permittivity of 30.", "VASP then ran HSE06 on seven of the defect's structures and on the perfect cell, with the atoms held. Those are the states that were stable in r²SCAN or might become so, and the hybrid hasn't tested any other charge. The valence-band top is the perfect cell's highest level, moved by HSE06's own step from its k-point to the true top, and the gap of 0.7 eV is HSE06's by our DFT code. These values leave out spin–orbit coupling, which hardly changes the ground state's gap. The step from the perfect cell's highest filled level to the valence-band top is 0.19 eV, by two HSE06 runs in our DFT code on r²SCAN's structures: the perfect supercell at its one k-point, and the crystal's own cell on a k-mesh. Having only one k-point shifts that level, usually downwards through the exact exchange, and counting the step from it cancels that error.", "As the Fermi level rises through the gap, the defect's charge goes from +3 to +2, then +1, then 0. (+3/+2) lies 0.17 eV above the valence-band top and 0.49 eV below the conduction-band bottom. (+2/+1) lies 0.25 eV above the valence-band top and 0.41 eV below the conduction-band bottom. (+1/0) lies 0.31 eV above the valence-band top and 0.35 eV below the conduction-band bottom. No negative state was found to be stable in the gap (though the crossing (0/−1) lies only 0.02 eV inside the conduction band).", "Counting from the valence-band top, the study from r²SCAN's energies, in the same gap, has (+3/+2) at 0.22 eV; (+2/+1) at 0.30 eV; (+1/0) at 0.40 eV.", "At a charge of +1, with two unpaired electrons and 51% of the atoms' spin on three Ti, its 4 nearest Ni (at first 2.48 Å away) move by under 0.05 Å on average, and its 6 nearest Ti (at first 2.83 to 2.94 Å away) move about 0.05 Å outwards. At a charge of 0, with three unpaired electrons and 70% of the atoms' spin on six Ti, its 4 nearest Ni (at first 2.48 Å away) move about 0.05 Å outwards, and its 6 nearest Ti (at first 2.83 to 2.94 Å away) move by under 0.05 Å on average. At a charge of +2, with one unpaired electron and 50% of the atoms' spin on two Ti, its 4 nearest Ni (at first 2.48 Å away) move about 0.05 Å inwards, and its 6 nearest Ti (at first 2.83 to 2.94 Å away) move about 0.1 Å outwards. At a charge of +3, its 4 nearest Ni (at first 2.48 Å away) move about 0.05 Å inwards, and its 6 nearest Ti (at first 2.83 to 2.94 Å away) move about 0.1 Å outwards.", "That near the valence-band top, and at so high a charge, (+3/+2) and (+2/+1) may not lie in the gap at all, given the error of the correction for the cell's size.", "In r²SCAN another spin lay about as low at a charge of +1 and 0. The hybrid wasn't run with that spin, so such a charge may be more stable than it seems here.", "The charges +2 and +1 are stable by 0.04 eV at most, which is within this method's error, so they may not all be stable."]}, "run_times": {"this_property": ["Our DFT code, r²SCAN single point (12 atoms, 75 k-points): 6 s on 4 vCPUs (AMD EPYC).", "Our DFT code, HSE06 single point with band energies (12 atoms, 75 k-points, bands at 3 k-points): 64 s on 16 vCPUs (AMD EPYC).", "Our DFT code, r²SCAN single point with band energies (12 atoms, 5×5×5 k-mesh, bands at 4 k-points): 17 s on 4 vCPUs (Intel Xeon).", "Our DFT code, r²SCAN DFPT Γ-point phonons, permittivity and Born charges with their ground state (12 atoms, 200 k-points, further k-points of its own for the field's response): 92 s on 16 vCPUs (AMD EPYC).", "pydefect, finite-size charge corrections, 30 runs: 2 to 5 s each on 4 vCPUs, summing to 99 s.", "Our DFT code, HSE06 single point of the perfect supercell for the step to the valence-band top (60 atoms, 1 k-point): 39 s on 16 vCPUs (Intel Xeon).", "Our DFT code, HSE06 single point with band edges for the step to the valence-band top (12 atoms, 125 k-points): 46 s on 16 vCPUs (Intel Xeon).", "Its runs, timed or not, include those on the perfect crystal, and the semilocal search for the defect's structures."]}}